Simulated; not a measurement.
{"formula": "TaVFe2", "space_group": "P4/mmm", "property": "optical response and colour of a metal", "method": {"name": "r²SCAN", "program": "dft", "known_error": "In our tests on 21 metals, its reflectance near 633 nm missed the measured one by 4 percentage points in the median, but by 19 to 28 in copper, TiN and AuAl₂, and in an earlier test by 38 in VN."}, "notes": ["The spectrum is that of independent particles, without local fields or spin–orbit coupling. The free electrons' damping isn't calculated, but taken as 0.1 eV. The transitions between bands are smeared by 0.1 eV, and their lifetimes, which would smooth peaks and dips, are left out.", "A reflectance is a flat surface's at normal incidence, and the colour is that of its mirror reflection in daylight. They and ε are means over polarisations. The film is free-standing and has that mean ε, and the sunlight is AM1.5G. The sphere is far smaller than the wavelength, and a value for a range is a mean over photon energy. The dip is the lowest clear local minimum from 390 to 750 nm, and its place is only rough.", "These are the figures of the magnetic order that is given, and can change much with that order. The plasma energy and colour can be far off if the moments are false.", "The lowest plasmon is taken as the first energy at which ε₁ rises through zero with an ε₂ under 2, or under 5 if that zero is sharp. The strongest peak of energy loss can lie far higher. Over 8 eV ε₁ often grazes zero, so the plasmon can be many eV wide, and another zero could have counted. Its energy hasn't been tested against measurement.", "The remaining notes are on the crystal's structure and ground state.", "r²SCAN puts the magnetic metals Cr, Fe and Co too low in energy beside many of their compounds, so one that has been made can seem unstable, most of all where that element is among its competing phases.", "r²SCAN can give a metal moments that are too large, or that the real one lacks, and can choose the wrong order."], "values": {"unscreened_plasma_energy_of_free_electrons_eV": 4.84, "least_unscreened_plasma_energy_over_polarisations_eV": 4.29, "polarisation_of_plasmon_and_onset": "across c", "lowest_plasmon_eV": 20.23, "interband_onset_eV": null, "reflectance_percent": {"450 nm": 52, "550 nm": 50, "633 nm": 53, "650 nm": 54}, "permittivity_at_633_nm": {"ε1": 0.63, "ε2": 20}, "dip_in_reflectance": {"wavelength_nm": 510, "reflectance_percent": 50}, "interband_ε2": {"0.5 eV": 59, "0.75 eV": 71, "1 eV": 46, "1.25 eV": 32, "1.5 eV": 26, "2 eV": 20, "3 eV": 20, "5 eV": 11}, "colour_CIELAB": {"L*": 77, "a*": 2, "b*": 0, "C*": 2}, "sunlight_absorbed_by_an_opaque_piece_percent": 39, "daylight_through_a_10_nm_film_percent": 23, "width_of_hyperbolic_range_eV": 0.0, "absorption_of_a_small_sphere_in_water_um2_per_um3": {"400 to 700 nm": 12, "700 to 1350 nm": 4.7}, "mean_interband_ε2_from_800_to_2500_nm": 47}, "structure": {"cell": {"a": 2.969, "c": 6.128}, "sites": [["Ta", "1a", 0, 0, 0], ["V", "1b", 0, 0, 0.5], ["Fe", "2h", 0.5, 0.5, 0.2702]], "relaxed_in": "r²SCAN", "starting_structure": "a calculated one from the Alexandria database"}, "ground_state": {"method": "r²SCAN", "program": "dft", "energy_above_hull_meV_per_atom": 108, "magnetic_order": "ferrimagnetic"}, "notes_on_the_results": {"notes": ["The free electrons' plasma energy is 4.84 eV (5.1 across c and 4.3 along c). The plasmon is given for light polarised across c, where the crystal conducts best. That polarisation's ε₁ first rises through zero at 1.89 eV, but with an ε₂ of 21 that is too damped to count as a plasmon. The lowest zero that is sharp, or has little loss, is the plasmon at 20.23 eV.", "Up to 8 eV, the mean ε₂ of the transitions between bands has a local peak of 72 at 0.7 eV. For light polarised across c, the ε₂ of the transitions between bands is already over 1 at 0.3 eV, the lowest energy that is looked at, so no onset is given. A clear window, in which it stays under 1 just above the plasmon, is looked for only where the plasmon lies under 5 eV.", "The absorption of a small sphere of it in water has no strong, clear peak between 0.5 and 5 eV, but rises to 48 μm² per μm³ by 5 eV. The sphere's plasmon needs ε₁ near −3.5 and a small ε₂.", "From 0.54 eV to 0.66 eV, ε₁ is negative for one polarisation and positive for another, and that is the widest of several such stretches. But to count as hyperbolic it has to be larger in size than ε₂ in both, and no such range is 0.05 eV wide. Within that stretch it comes nearest at 0.60 eV, where ε is −26 + 77i across c and 3.7 + 77i along c."]}, "run_times": {"this_property": ["r²SCAN single point with independent-particle optics (4 atoms, 3,872 k-points, 968-point k-mesh for the optics, 70 bands, k·p interpolation between the k-points, spin-polarised): 2.7 min on 4 vCPUs (Intel Xeon)."]}}